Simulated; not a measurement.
{"material": "monolayer MoSi₂N₄ on Ag(100)", "family": "contacts to monolayer semiconductors", "design": {"channel": "MoSi2N4", "contact": "Ag", "face": "(100)"}, "system": "monolayer MoSi₂N₄ on Ag(100)", "channel": "MoSi₂N₄", "contact": "Ag", "contact_structure": "fcc", "contact_face": "(100)", "method": "One unstrained sheet on a slab of the contact, relaxed in r²SCAN+rVV10 by our DFT code, with 0.1 eV of Gaussian smearing, from a structure that the learned potential PET-MAD had chosen and relaxed. The free sheet's HSE06 band edges, with spin–orbit shifts from r²SCAN in VASP, are placed by the electrostatic potential at the sheet's innermost atoms. The values are the cells' weighted mean.", "check_against_measurements": {"summary": "Against published spectra of 18 monolayers on clean conductors (such as those of Bruix et al.), hole barriers were 0.20 eV off (root mean square, and 0.64 at worst), and the change from one channel to another 0.13 eV off, while three monolayer transistors' electron barriers (Xing et al. and Liu et al.) were 0.16 to 0.63 eV under the calculated ones. The change from one contact to another is much less sure: in those spectra it was 0.23 eV off, no better than predicting no change (0.20), and in devices, mostly of thicker flakes that were calculated as one sheet, it was 0.34 eV off against 0.42, a gain that rests on one laboratory's series, with only 5 of 14 large calculated changes measured at half their size or more. One more measured contact gave no result, as its relaxation didn't settle. A later comparison, with one spectrum each of MoSSe, WSSe, PtTe₂, phosphorene, arsenene and PbI₂ (such as that of Sakano et al.), was worse: their hole barriers were 0.38 eV off (0.73 for phosphorene), and a change of channel 0.41 eV, against 0.73 for predicting none. Beyond those, only the dichalcogenides of Mo and W, PtSe₂, InSe and GaSe were compared. The other properties, the metallic compounds and most of the other contacts weren't.", "properties": {"electron barrier": {"bar": "missed, with an error of 0.23 eV in a change of contact in spectra, against 0.20 for predicting no change, though it met the bar in devices and, over all the spectra, for a change of channel", "least_change_taken_as_resolved": "0.45 eV"}, "hole barrier": {"bar": "missed, with an error of 0.23 eV in a change of contact in spectra, against 0.20 for predicting no change, though it met the bar in devices and, over all the spectra, for a change of channel", "least_change_taken_as_resolved": "0.45 eV"}}, "failed": {"a barrier's change between two contacts, against spectra": "an error in a change of 0.23 eV, against a bar of 0.40 and 0.20 for predicting no change, though it beat that against devices"}}, "limits": "This is an ideal, clean and static contact to an undoped sheet, unlike a metal that is evaporated straight onto one. The free sheet's edges are moved rigidly, which leaves out the contact's screening of the gap and the mixing of their states. Barriers read from transistors can be far lower. Only pure Fe, Co and Ni have spin, and no charge density wave is looked for, though a contact's free top layer can relax into one. The sheet can shift one thin slab's work function by up to about 0.3 eV.", "definitions": "The electron barrier is the sheet's conduction edge less the Fermi level, and the hole barrier the Fermi level less its valence edge. The spacing is between the two facing planes of atoms. The work of separation parts the two without letting either relax.", "free_sheet": {"structure": "MoSi₂N₄ type (α₁)", "lattice_A": [2.889, 2.889], "ionisation_energy_eV": 5.873, "electron_affinity_eV": 3.496}, "values": {"electron_barrier_eV": 0.114, "hole_barrier_eV": 2.263, "work_function_of_slab_underside_eV": 4.291, "vacuum_level_change_on_adding_sheet_eV": -0.685, "rigid_work_of_separation_J_per_m2": 0.434, "spacing_between_outer_planes_A": 3.082}, "cells": [{"contact_thickness": "5 planes", "contact_strains": [0.0024, -0.0079], "area_A2": 57.84, "weight": 0.5, "values": {"electron_barrier_eV": 0.119, "hole_barrier_eV": 2.258, "work_function_of_slab_underside_eV": 4.277, "vacuum_level_change_on_adding_sheet_eV": -0.67, "rigid_work_of_separation_J_per_m2": 0.432, "spacing_between_outer_planes_A": 3.092}, "largest_force_eV_per_A": 0.015, "structure_from_learned_potential": {"cell_A": [[2.889, 0.0, 0.0], [0.0, 20.018, 0.0], [0.0, 0.0, 32.053]], "symbols": ["Mo", "N", "Si", "N", "N", "Si", "N", "Mo", "N", "Si", "N", "N", "Si", "N", "Mo", "N", "Si", "N", "N", "Si", "N", "Mo", "N", "Si", "N", "N", "Si", "N", "Mo", "N", "Si", "N", "N", "Si", "N", "Mo", "N", "Si", "N", "N", "Si", "N", "Mo", "N", "Si", "N", "N", "Si", "N", "Mo", "N", "Si", "N", "N", "Si", "N", "Ag", "Ag", "Ag", "Ag", "Ag", "Ag", "Ag", "Ag", "Ag", "Ag", "Ag", "Ag", "Ag", "Ag", "Ag", "Ag", "Ag", "Ag", "Ag", "Ag", "Ag", "Ag", "Ag", "Ag", "Ag", "Ag", "Ag", "Ag", "Ag", "Ag", "Ag", "Ag", "Ag", "Ag", "Ag"], "positions_A": [[1.999, 13.042, 21.532], [1.998, 14.706, 22.798], [1.998, 14.705, 24.534], [3.443, 13.87, 25.034], [1.996, 14.714, 20.271], [1.998, 14.722, 18.559], [3.442, 13.887, 18.026], [3.443, 15.543, 21.544], [3.443, 17.208, 22.811], [3.442, 17.207, 24.546], [4.888, 16.372, 25.046], [3.445, 17.216, 20.287], [3.449, 17.222, 18.575], [4.895, 16.393, 18.046], [1.999, 18.045, 21.556], [1.997, 19.712, 22.816], [1.998, 19.711, 24.551], [3.443, 18.876, 25.053], [1.996, 19.713, 20.294], [1.998, 19.717, 18.58], [3.442, 18.888, 18.056], [3.443, 20.546, 21.558], [3.442, 22.217, 22.813], [3.442, 22.215, 24.548], [4.888, 21.381, 25.053], [3.444, 22.214, 20.292], [3.447, 22.208, 18.578], [4.893, 21.38, 18.062], [1.999, 23.048, 21.552], [1.997, 24.722, 22.801], [1.998, 24.72, 24.537], [3.443, 23.887, 25.044], [1.996, 24.712, 20.276], [1.999, 24.705, 18.562], [3.442, 23.871, 18.043], [3.443, 25.55, 21.538], [3.443, 27.223, 22.789], [3.442, 27.222, 24.526], [4.888, 26.39, 25.033], [3.445, 27.218, 20.262], [3.447, 27.209, 18.55], [4.894, 26.371, 18.03], [1.999, 28.054, 21.527], [1.998, 29.724, 22.783], [1.998, 29.722, 24.52], [3.443, 28.891, 25.025], [1.997, 29.722, 20.254], [2.0, 29.72, 18.542], [3.443, 28.88, 18.014], [3.444, 30.556, 21.524], [3.443, 32.223, 22.787], [3.442, 32.222, 24.524], [4.888, 31.389, 25.026], [3.446, 32.23, 20.259], [3.449, 32.231, 18.548], [4.896, 31.393, 18.017], [-0.092, 17.135, 15.241], [0.152, 14.278, 15.274], [-0.158, 11.435, 15.262], [0.147, 8.596, 15.275], [-0.079, 5.744, 15.248], [0.02, 2.873, 15.239], [0.036, -0.008, 15.24], [1.445, 18.588, 13.219], [1.445, 15.728, 13.219], [1.445, 12.868, 13.219], [1.445, 10.009, 13.219], [1.445, 7.149, 13.219], [1.445, 4.29, 13.219], [1.445, 1.43, 13.219], [2.889, 0.0, 11.13], [2.889, 17.158, 11.13], [2.889, 14.298, 11.13], [2.889, 11.439, 11.13], [2.889, 8.579, 11.13], [2.889, 5.719, 11.13], [2.889, 2.86, 11.13], [1.445, 1.43, 9.038], [1.445, 18.588, 9.038], [1.445, 15.728, 9.038], [1.445, 12.868, 9.038], [1.445, 10.009, 9.038], [1.445, 7.149, 9.038], [1.445, 4.29, 9.038], [2.889, 2.86, 7.0], [2.889, 0.0, 7.0], [2.889, 17.158, 7.0], [2.889, 14.298, 7.0], [2.889, 11.439, 7.0], [2.889, 8.579, 7.0], [2.889, 5.719, 7.0]]}, "structure_after_dft": {"cell_A": [[2.889, 0.0, 0.0], [0.0, 20.018, 0.0], [0.0, 0.0, 32.053]], "symbols": ["Mo", "N", "Si", "N", "N", "Si", "N", "Mo", "N", "Si", "N", "N", "Si", "N", "Mo", "N", "Si", "N", "N", "Si", "N", "Mo", "N", "Si", "N", "N", "Si", "N", "Mo", "N", "Si", "N", "N", "Si", "N", "Mo", "N", "Si", "N", "N", "Si", "N", "Mo", "N", "Si", "N", "N", "Si", "N", "Mo", "N", "Si", "N", "N", "Si", "N", "Ag", "Ag", "Ag", "Ag", "Ag", "Ag", "Ag", "Ag", "Ag", "Ag", "Ag", "Ag", "Ag", "Ag", "Ag", "Ag", "Ag", "Ag", "Ag", "Ag", "Ag", "Ag", "Ag", "Ag", "Ag", "Ag", "Ag", "Ag", "Ag", "Ag", "Ag", "Ag", "Ag", "Ag", "Ag"], "positions_A": [[2.0, 13.035, 21.612], [1.999, 14.7, 22.862], [2.0, 14.701, 24.597], [3.444, 13.866, 25.091], [1.999, 14.706, 20.372], [1.998, 14.709, 18.639], [3.442, 13.875, 18.141], [3.444, 15.537, 21.62], [3.444, 17.203, 22.87], [3.444, 17.203, 24.604], [4.889, 16.368, 25.098], [3.445, 17.208, 20.381], [3.445, 17.21, 18.649], [4.891, 16.378, 18.153], [2.0, 18.039, 21.628], [1.999, 19.706, 22.874], [1.999, 19.706, 24.608], [3.444, 18.871, 25.104], [1.999, 19.708, 20.386], [1.998, 19.709, 18.653], [3.442, 18.878, 18.159], [3.444, 20.541, 21.63], [3.444, 22.21, 22.872], [3.444, 22.21, 24.607], [4.889, 21.376, 25.104], [3.445, 22.208, 20.384], [3.445, 22.206, 18.652], [4.89, 21.374, 18.161], [2.0, 23.043, 21.627], [1.999, 24.714, 22.866], [1.999, 24.714, 24.6], [3.444, 23.88, 25.099], [1.999, 24.708, 20.377], [1.998, 24.706, 18.644], [3.442, 23.872, 18.152], [3.444, 25.546, 21.619], [3.444, 27.216, 22.858], [3.444, 27.216, 24.593], [4.889, 26.383, 25.091], [3.445, 27.212, 20.368], [3.445, 27.208, 18.635], [4.891, 26.372, 18.144], [2.0, 28.048, 21.611], [1.999, 29.717, 22.853], [1.999, 29.717, 24.588], [3.444, 28.884, 25.085], [1.999, 29.715, 20.362], [1.998, 29.715, 18.629], [3.442, 28.878, 18.134], [3.444, 30.55, 21.608], [3.444, 32.217, 22.855], [3.444, 32.218, 24.59], [4.889, 31.384, 25.085], [3.445, 32.221, 20.365], [3.446, 32.222, 18.632], [4.891, 31.385, 18.136], [-0.02, 17.152, 15.05], [0.032, 14.291, 15.061], [-0.039, 11.436, 15.056], [0.033, 8.583, 15.063], [-0.024, 5.726, 15.053], [0.011, 2.866, 15.053], [0.005, -0.001, 15.051], [1.445, 18.588, 13.045], [1.445, 15.728, 13.045], [1.445, 12.868, 13.045], [1.445, 10.009, 13.045], [1.445, 7.149, 13.045], [1.445, 4.29, 13.045], [1.445, 1.43, 13.045], [2.889, 0.0, 10.986], [2.889, 17.158, 10.986], [2.889, 14.298, 10.986], [2.889, 11.439, 10.986], [2.889, 8.579, 10.986], [2.889, 5.719, 10.986], [2.889, 2.86, 10.986], [1.445, 1.43, 8.929], [1.445, 18.588, 8.929], [1.445, 15.728, 8.929], [1.445, 12.868, 8.929], [1.445, 10.009, 8.929], [1.445, 7.149, 8.929], [1.445, 4.29, 8.929], [2.889, 2.86, 6.917], [2.889, 0.0, 6.917], [2.889, 17.158, 6.917], [2.889, 14.298, 6.917], [2.889, 11.439, 6.917], [2.889, 8.579, 6.917], [2.889, 5.719, 6.917]]}}, {"contact_thickness": "6 planes", "contact_strains": [0.0024, -0.0079], "area_A2": 57.84, "weight": 0.5, "values": {"electron_barrier_eV": 0.11, "hole_barrier_eV": 2.267, "work_function_of_slab_underside_eV": 4.304, "vacuum_level_change_on_adding_sheet_eV": -0.701, "rigid_work_of_separation_J_per_m2": 0.436, "spacing_between_outer_planes_A": 3.072}, "largest_force_eV_per_A": 0.005, "structure_from_learned_potential": {"cell_A": [[2.889, 0.0, 0.0], [0.0, 20.018, 0.0], [0.0, 0.0, 34.146]], "symbols": ["Mo", "N", "Si", "N", "N", "Si", "N", "Mo", "N", "Si", "N", "N", "Si", "N", "Mo", "N", "Si", "N", "N", "Si", "N", "Mo", "N", "Si", "N", "N", "Si", "N", "Mo", "N", "Si", "N", "N", "Si", "N", "Mo", "N", "Si", "N", "N", "Si", "N", "Mo", "N", "Si", "N", "N", "Si", "N", "Mo", "N", "Si", "N", "N", "Si", "N", "Ag", "Ag", "Ag", "Ag", "Ag", "Ag", "Ag", "Ag", "Ag", "Ag", "Ag", "Ag", "Ag", "Ag", "Ag", "Ag", "Ag", "Ag", "Ag", "Ag", "Ag", "Ag", "Ag", "Ag", "Ag", "Ag", "Ag", "Ag", "Ag", "Ag", "Ag", "Ag", "Ag", "Ag", "Ag", "Ag", "Ag", "Ag", "Ag", "Ag", "Ag", "Ag"], "positions_A": [[2.017, 13.052, 23.619], [2.015, 14.716, 24.887], [2.015, 14.715, 26.623], [3.461, 13.88, 27.123], [2.015, 14.726, 22.359], [2.017, 14.733, 20.647], [3.46, 13.898, 20.113], [3.461, 15.553, 23.633], [3.461, 17.217, 24.902], [3.46, 17.217, 26.637], [4.905, 16.381, 27.137], [3.463, 17.228, 22.378], [3.467, 17.234, 20.666], [4.913, 16.404, 20.136], [2.017, 18.055, 23.647], [2.015, 19.722, 24.909], [2.015, 19.721, 26.644], [3.46, 18.885, 27.146], [2.014, 19.724, 22.386], [2.016, 19.728, 20.672], [3.459, 18.9, 20.147], [3.461, 20.556, 23.651], [3.46, 22.227, 24.906], [3.46, 22.226, 26.64], [4.905, 21.392, 27.146], [3.462, 22.224, 22.383], [3.465, 22.218, 20.67], [4.911, 21.39, 20.153], [2.017, 23.058, 23.644], [2.015, 24.732, 24.892], [2.015, 24.73, 26.627], [3.46, 23.898, 27.136], [2.014, 24.722, 22.366], [2.017, 24.714, 20.652], [3.46, 23.88, 20.134], [3.461, 25.56, 23.627], [3.461, 27.234, 24.877], [3.46, 27.232, 26.614], [4.905, 26.402, 27.122], [3.463, 27.227, 22.349], [3.465, 27.218, 20.637], [4.912, 26.38, 20.118], [2.017, 28.064, 23.615], [2.016, 29.734, 24.87], [2.016, 29.733, 26.606], [3.461, 28.902, 27.112], [2.015, 29.732, 22.34], [2.018, 29.729, 20.628], [3.461, 28.889, 20.1], [3.462, 30.566, 23.61], [3.461, 32.233, 24.874], [3.46, 32.232, 26.611], [4.906, 31.399, 27.113], [3.464, 32.24, 22.345], [3.468, 32.242, 20.634], [4.914, 31.403, 20.103], [-0.095, 17.135, 17.333], [0.157, 14.278, 17.363], [-0.162, 11.436, 17.352], [0.154, 8.596, 17.363], [-0.084, 5.744, 17.338], [0.021, 2.872, 17.328], [0.039, -0.008, 17.33], [1.445, 18.588, 15.308], [1.445, 15.728, 15.308], [1.445, 12.868, 15.308], [1.445, 10.009, 15.308], [1.445, 7.149, 15.308], [1.445, 4.29, 15.308], [1.445, 1.43, 15.308], [2.889, 0.0, 13.219], [2.889, 17.158, 13.219], [2.889, 14.298, 13.219], [2.889, 11.439, 13.219], [2.889, 8.579, 13.219], [2.889, 5.719, 13.219], [2.889, 2.86, 13.219], [1.445, 1.43, 11.13], [1.445, 18.588, 11.13], [1.445, 15.728, 11.13], [1.445, 12.868, 11.13], [1.445, 10.009, 11.13], [1.445, 7.149, 11.13], [1.445, 4.29, 11.13], [2.889, 2.86, 9.039], [2.889, 0.0, 9.039], [2.889, 17.158, 9.039], [2.889, 14.298, 9.039], [2.889, 11.439, 9.039], [2.889, 8.579, 9.039], [2.889, 5.719, 9.039], [1.445, 4.29, 7.0], [1.445, 1.43, 7.0], [1.445, 18.588, 7.0], [1.445, 15.728, 7.0], [1.445, 12.868, 7.0], [1.445, 10.009, 7.0], [1.445, 7.149, 7.0]]}, "structure_after_dft": {"cell_A": [[2.889, 0.0, 0.0], [0.0, 20.018, 0.0], [0.0, 0.0, 34.146]], "symbols": ["Mo", "N", "Si", "N", "N", "Si", "N", "Mo", "N", "Si", "N", "N", "Si", "N", "Mo", "N", "Si", "N", "N", "Si", "N", "Mo", "N", "Si", "N", "N", "Si", "N", "Mo", "N", "Si", "N", "N", "Si", "N", "Mo", "N", "Si", "N", "N", "Si", "N", "Mo", "N", "Si", "N", "N", "Si", "N", "Mo", "N", "Si", "N", "N", "Si", "N", "Ag", "Ag", "Ag", "Ag", "Ag", "Ag", "Ag", "Ag", "Ag", "Ag", "Ag", "Ag", "Ag", "Ag", "Ag", "Ag", "Ag", "Ag", "Ag", "Ag", "Ag", "Ag", "Ag", "Ag", "Ag", "Ag", "Ag", "Ag", "Ag", "Ag", "Ag", "Ag", "Ag", "Ag", "Ag", "Ag", "Ag", "Ag", "Ag", "Ag", "Ag", "Ag"], "positions_A": [[2.015, 13.044, 23.689], [2.014, 14.709, 24.938], [2.014, 14.71, 26.673], [3.459, 13.875, 27.167], [2.014, 14.714, 22.449], [2.013, 14.718, 20.717], [3.457, 13.884, 20.218], [3.459, 15.546, 23.697], [3.459, 17.211, 24.947], [3.459, 17.212, 26.681], [4.904, 16.376, 27.175], [3.46, 17.217, 22.459], [3.461, 17.219, 20.727], [4.906, 16.388, 20.231], [2.015, 18.048, 23.705], [2.014, 19.715, 24.952], [2.014, 19.715, 26.685], [3.459, 18.879, 27.18], [2.014, 19.716, 22.464], [2.013, 19.718, 20.732], [3.458, 18.887, 20.237], [3.459, 20.55, 23.708], [3.459, 22.219, 24.95], [3.459, 22.219, 26.684], [4.904, 21.384, 27.181], [3.46, 22.217, 22.463], [3.46, 22.215, 20.731], [4.905, 21.383, 20.24], [2.015, 23.052, 23.704], [2.014, 24.723, 24.943], [2.014, 24.722, 26.677], [3.459, 23.889, 27.176], [2.014, 24.717, 22.454], [2.013, 24.714, 20.722], [3.458, 23.88, 20.231], [3.459, 25.554, 23.696], [3.459, 27.225, 24.934], [3.459, 27.225, 26.669], [4.904, 26.392, 27.168], [3.46, 27.22, 22.445], [3.461, 27.217, 20.713], [4.906, 26.381, 20.222], [2.015, 28.057, 23.688], [2.014, 29.726, 24.93], [2.014, 29.726, 26.664], [3.459, 28.893, 27.162], [2.014, 29.724, 22.439], [2.013, 29.723, 20.707], [3.457, 28.886, 20.211], [3.459, 30.559, 23.685], [3.459, 32.226, 24.931], [3.459, 32.226, 26.666], [4.904, 31.393, 27.162], [3.46, 32.229, 22.441], [3.461, 32.23, 20.71], [4.907, 31.394, 20.213], [-0.027, 17.152, 17.149], [0.038, 14.291, 17.159], [-0.042, 11.437, 17.154], [0.034, 8.584, 17.159], [-0.023, 5.726, 17.15], [0.007, 2.865, 17.15], [0.011, -0.002, 17.15], [1.445, 18.588, 15.146], [1.445, 15.728, 15.146], [1.445, 12.868, 15.146], [1.445, 10.009, 15.146], [1.445, 7.149, 15.146], [1.445, 4.29, 15.146], [1.445, 1.43, 15.146], [2.889, 0.0, 13.092], [2.889, 17.158, 13.092], [2.889, 14.298, 13.092], [2.889, 11.439, 13.092], [2.889, 8.579, 13.092], [2.889, 5.719, 13.092], [2.889, 2.86, 13.092], [1.445, 1.43, 11.038], [1.445, 18.588, 11.038], [1.445, 15.728, 11.038], [1.445, 12.868, 11.038], [1.445, 10.009, 11.038], [1.445, 7.149, 11.038], [1.445, 4.29, 11.038], [2.889, 2.86, 8.986], [2.889, 0.0, 8.986], [2.889, 17.158, 8.986], [2.889, 14.298, 8.986], [2.889, 11.439, 8.986], [2.889, 8.579, 8.986], [2.889, 5.719, 8.986], [1.445, 4.29, 6.976], [1.445, 1.43, 6.976], [1.445, 18.588, 6.976], [1.445, 15.728, 6.976], [1.445, 12.868, 6.976], [1.445, 10.009, 6.976], [1.445, 7.149, 6.976]]}}], "notes_on_the_results": {"notes": ["in the slab's own method the sheet's conduction edge lies at +0.04 eV from the Fermi level, so with 0.1 eV of smearing electrons enter that band and hold the Fermi level there; the electron barrier uses HSE06's edge with its spin–orbit shift, which lies at +0.07 eV from that one"]}, "run_times": ["starting structure from the learned potential PET-MAD, 2 runs (91 to 98 atoms): 73 to 143 s each on 16 vCPUs (AMD EPYC).", "r²SCAN+rVV10 relaxation in our DFT code (91 atoms): 1,323 s on 16 vCPUs (AMD EPYC).", "r²SCAN+rVV10 single point in our DFT code, 2 runs (91 to 98 atoms): 123 to 179 s each on 60 vCPUs (AMD EPYC).", "r²SCAN+rVV10 single points on the whole and its two parts in our DFT code (91 atoms): 221 s on 16 vCPUs (AMD EPYC).", "r²SCAN+rVV10 relaxation in our DFT code (98 atoms): 554 s on 60 vCPUs (AMD EPYC).", "r²SCAN+rVV10 single points on the whole and its two parts in our DFT code (98 atoms): 149 s on 60 vCPUs (AMD EPYC)."]}